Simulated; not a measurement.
{"formula": "Li3PuSb2", "space_group": "P-3m1", "property": "electric field gradients and quadrupole couplings", "method": {"name": "r²SCAN", "program": "dft", "known_error": "In our tests on 74 crystals, none a known magnet or with a U, 83 quadrupole couplings lay typically 10% from the measured ones, but small ones can be far off, and in four salts with nearly degenerate d orbitals Fe's Mössbauer splittings were mostly 1.6 to 3 times too large."}, "notes": ["The gradients are for atoms at rest. Vzz is the tensor's principal value of largest size. A coupling is the size of eQVzz/h, for the isotope's tabulated quadrupole moment Q (Stone, IAEA, INDC(NDS)-0833, 2021). A site's number counts its element's sites in the structure's order.", "Spin–orbit coupling is left out, which can move the gradients at and beside Pu and Sb. In our tests it moved some heavy elements' by next to nothing, and Bi's in Bi₂Se₃ by over half.", "The gradients are those of the magnetic state, whose order, uneven filling of the orbitals or slight distortion can give a site a gradient or an asymmetry that the structure's symmetry forbids. Where it makes a site's atoms differ, the largest is given. An NQR line leaves out the hyperfine field of that order, which would split it.", "The remaining notes are on the crystal's structure and ground state.", "A partly filled 5f shell has several states in r²SCAN, and a calculation can end in one that is up to 0.1 eV per atom above the lowest, with another gap and another ranking of the magnetic orders. In our tests, r²SCAN's volumes for metals with moments on plutonium ran from 6% too small to 10% too large.", "The ground state's moments on plutonium are the spins alone, without the orbital moments that spin–orbit coupling brings. The real moments on plutonium, and their order, may be quite different, and in many such metals they vanish.", "DFT can miss strong correlation in the 5f bands of plutonium, so the real states at the Fermi level may be quite different.", "r²SCAN can give a metal moments that are too large, or that the real one lacks, and can choose the wrong order."], "caution": "Some of these results are doubtful; see the notes after them.", "values": {"sites": {"Li1": {"Vzz_1e21_V_per_m2": -0.03}, "Li2": {"Vzz_1e21_V_per_m2": 0.02}, "Pu": {"Vzz_1e21_V_per_m2": null}, "Sb": {"Vzz_1e21_V_per_m2": 3.43, "asymmetry": 0.57, "Vzz_axis": "towards a neighbouring Li", "isotope": "121Sb", "quadrupole_coupling_size_MHz": 45.1, "highest_NQR_line_MHz": 12.8}}}, "structure": {"cell": {"a": 4.593, "c": 7.296}, "sites": [["Li", "1a", 0, 0, 0], ["Li", "2d", "1/3", "2/3", 0.1458], ["Pu", "1b", 0, 0, 0.5], ["Sb", "2d", "1/3", "2/3", 0.7521]], "relaxed_in": "r²SCAN", "starting_structure": "a calculated one from the Open Quantum Materials Database"}, "ground_state": {"method": "r²SCAN", "program": "dft", "energy_above_hull_meV_per_atom": 0, "magnetic_order": "antiferromagnetic", "kind_of_order_is_decided_in_this_method": false}, "notes_on_the_results": {"notes": ["In 10²¹ V/m², Vzz comes out as −5.98 (asymmetry 0.52) at Pu. That isn't given as a value, since the f shell may be partly filled, and this calculation can't be relied on for which of its orbitals are filled.", "By Löwdin's projections, Sb's p orbital along the axis of Vzz holds 1.41 electrons, and the two across it 1.43 each on average. These counts move charge from anions to cations, so they compare only between sites with like neighbours, and to about 0.03 electron. In our tests an imbalance of under 0.2 electron followed the gradient poorly.", "At Li1 and Li2, a coarser mesh of k-points may change the gradient by up to a quarter, or by 0.04 × 10²¹ V/m² where it is small.", "At Li1 the asymmetry comes out as 0.29, and 7Li's coupling and highest NQR line as 0.025 and 0.013 MHz. Only Vzz is given as a value, and it shows only that the gradient is near zero, since in a metal so small a one may be mostly the k-mesh's noise.", "At Li2 the asymmetry comes out as 0.18, and 7Li's coupling and highest NQR line as 0.018 and 0.009 MHz. Only Vzz is given as a value, and it shows only that the gradient is near zero, since in a metal so small a one may be mostly the k-mesh's noise.", "The remaining notes are on the crystal's structure and ground state.", "The magnetic order is undecided, since the lowest states are too close to rank with confidence.", "The ground state's bands, in r²SCAN, touch or overlap only slightly, and that functional can close a real gap.", "Spin–orbit coupling takes the ground state's density of states at the Fermi level from 0.08 to 0.00 per eV per atom."]}, "run_times": {"this_property": ["r²SCAN single point with electric field gradients, 2 runs (12 atoms, spin-polarised): 33 s (384 k-points) and 74 s (768 k-points) on 16 vCPUs (AMD EPYC).", "r²SCAN single point (12 atoms, 384 k-points, spin-polarised): 2.1 min on 16 vCPUs (Intel Xeon).", "Together these used 62 vCPU-minutes."]}}